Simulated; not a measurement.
{"formula": "TiAu3Al2", "space_group": "P6_3/mmc", "property": "magnetic moments under pressure", "method": {"name": "r²SCAN, from cells of slightly less and more volume with the shape and atoms relaxed, at 0 K", "program": "dft", "known_error": "In our tests of r²SCAN on three strongly magnetic metals, the net moment's fall with pressure was within 12% of the measured one in two of them, but three times too small in YFe₂, and in 29 crystals whose d ln m/d ln V was 1 or more, another meta-GGA found no magnetic order in half, and typically differed by a factor of two in the rest."}, "notes": ["The values leave out spin–orbit coupling.", "The remaining notes are on the crystal's structure and ground state.", "r²SCAN can give a metal moments that are too large, or that the real one lacks, and can choose the wrong order."], "values": {"log_moment_slope_with_log_volume": 2.09, "hydrostatic_bulk_modulus_GPa": 120}, "structure": {"cell": {"a": 4.391, "c": 12.014}, "sites": [["Ti", "2b", 0, 0, 0.25], ["Au", "2a", 0, 0, 0], ["Au", "4f", "1/3", "2/3", 0.1339], ["Al", "4f", "1/3", "2/3", 0.5997]], "relaxed_in": "r²SCAN", "starting_structure": "a calculated one from the Alexandria database"}, "ground_state": {"method": "r²SCAN", "program": "dft", "energy_above_hull_meV_per_atom": 88, "magnetic_order": "antiferromagnetic"}, "notes_on_the_results": {"notes": ["With 2% less and more volume (steps of 0.02 in ln V), and the shape and atoms relaxed, in the same magnetic order, the pressure changes by +2.51 and −2.28 GPa, which is a bulk modulus of 120 GPa. Each 1% of volume changes a by 0.13% and c by 0.74%.", "The integral of the spin density's size, which is 0.23 μB per atom, changes by −5.19% when squeezed and by +3.18% when stretched, so d ln m/d ln V is 2.09."]}, "run_times": {"this_property": ["r²SCAN relaxation in a fixed cell, 6 runs (24 atoms, 240 k-points, spin-polarised): from 94 s (1 step) to 3.7 min (3 steps) on 16 vCPUs, summing to 16 min."]}}